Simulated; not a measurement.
{"formula": "BaRh2Ga2", "space_group": "I4/mmm", "property": "Bader charges", "method": {"name": "r²SCAN, with Bader's analysis of the density", "program": "our DFT code", "known_error": "In our tests on over 100 crystals, our DFT code's and VASP's mean charges of an element differed by 0.01 e in the median, and by about 0.3 e at most, in perchlorates, where our DFT code's match a calculation with all the electrons."}, "notes": ["A Bader charge is not an oxidation state: in a salt it's usually smaller, and in an alloy it also counts how the atoms share the space.", "Our own script averages the atoms' charges, and gives any maximum of the density on a bond between two like atoms of a non-metal or metalloid to those atoms.", "Electrons between the atoms, as in an electride, count as an atom's unless the density has a maximum there."], "structure": {"cell": {"a": 4.424, "c": 10.597}, "sites": [["Ba", "2a", 0, 0, 0], ["Rh", "4d", 0, 0.5, 0.25], ["Ga", "4e", 0, 0, 0.3535]], "relaxed_in": "r²SCAN", "starting_structure": "a calculated one from the Open Quantum Materials Database"}, "values": {"mean_charges_e": {"Ba": 1.29, "Rh": -0.74, "Ga": 0.1}, "mean_basin_volumes_Å3": {"Ba": 25.0, "Rh": 21.4, "Ga": 17.9}}, "ground_state": {"method": "r²SCAN", "program": "our DFT code", "energy_above_hull_meV_per_atom": 37, "magnetic_order": "none"}, "notes_on_the_results": {"notes": ["The remaining notes are on the crystal's structure and ground state.", "The crystal lies 37 meV per atom above another structure of this formula, one built by analogy with a form of SrRh₂Ga₂, in space group Fddd."]}, "run_times": {"this_property": ["Our DFT code, r²SCAN single point with Bader charges (5 atoms, 864 k-points): 22 s on 4 vCPUs (Intel Xeon)."]}}